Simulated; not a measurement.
{"formula": "TaFe4Au", "space_group": "F-43m", "property": "magnetic ground state among collinear orders", "method": {"name": "r²SCAN", "program": "dft", "known_error": "On metals of V to Ni other than oxides and halides in our tests, it told rightly whether a magnet has a net moment or is an antiferromagnet in 82 of 96, made strong magnets' net moments 14% too large on average, and gave moments to 13 of 22 that have no magnetic order. Its competing phases and elements may have used any of our builds. Put on one zero, their energies agreed within 0.13 meV per atom in nine of ten, but about one magnetic run in fifty ended in another state."}, "notes": ["The moments are spins alone, and a site's is that within a sphere whose radius is about 0.4 of its atom's shortest bond.", "The values with spin–orbit coupling rest on a further run, with no atom moved and the spins started along c. All the others leave it out.", "Moments that are too large can reverse the polarisation's sign, as they do in iron.", "r²SCAN puts the magnetic metals Cr, Fe and Co too low in energy beside many of their compounds, so one that has been made can seem unstable, most of all where that element is among its competing phases.", "In our tests r²SCAN made most magnetic metals' net moments too large, a few by over half. A weak moment can be several times too large, and even a large one may not be real.", "The magnetic orders were compared without spin–orbit coupling, which is strong on Ta, and can change which is lowest."], "caution": "Some of these results are doubtful; see the notes after them.", "structure": {"cell": {"a": 6.857}, "sites": [["Ta", "4a", 0, 0, 0], ["Fe", "16e", 0.6262, 0.6262, 0.6262], ["Au", "4c", 0.25, 0.25, 0.25]], "relaxed_in": "r²SCAN", "starting_structure": "a calculated one from the Alexandria database"}, "values": {"magnetic_order": "ferrimagnetic", "kind_of_order_is_decided_in_this_method": true, "net_moment_μB_per_formula_unit": 9.02, "magnetisation_T": 1.3, "site_moments_μB": {"Ta": -0.79, "Fe": 2.62, "Au": 0.04}, "spin_polarisation_at_fermi_level_percent": -54, "with_spin_orbit": {"sizes_of_spin_moments_μB": {"Ta": 0.8, "Fe": 2.6}, "net_spin_moment_μB_per_formula_unit": 8.91}, "without_it_on_the_same_k_points": {"sizes_of_spin_moments_μB": {"Ta": 0.83, "Fe": 2.59}, "net_spin_moment_μB_per_formula_unit": 8.85}, "list_of_orders": [{"order": "parallel spins on Fe with Ta opposed", "energy_meV_per_magnetic_atom": 0}, {"order": "spins opposed in none of the Fe–Fe pairs at 2.40 Å and half at 2.45 Å", "energy_meV_per_magnetic_atom": 126}, {"order": "spins opposed in none of the Fe–Fe pairs at 2.40 Å and 2/3 at 2.45 Å", "energy_meV_per_magnetic_atom": 167}, {"order": "spins opposed in half of the Fe–Fe pairs at 2.40 Å and none at 2.45 Å", "energy_meV_per_magnetic_atom": 171}]}, "ground_state": {"method": "r²SCAN", "program": "dft", "energy_above_hull_meV_per_atom": 29}, "notes_on_the_results": {"notes": ["By their coarse meshes of k-points, the list's energies can be several meV off.", "The polarisation is averaged over about 0.1 eV, and is negative since it favours the minority spin.", "This is the lowest state found from nine collinear starts. The list's distances and energies, per Fe, are from rougher runs with fewer k-points, on the structure relaxed from parallel spins. With the two compared states relaxed and with the full k-points, the best other state whose large spins aren't parallel lies 118 meV per Fe higher. The list leaves out further states, from +235 up."]}}